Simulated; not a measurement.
{"formula": "Y2S3", "space_group": "Pnma", "property": "point defect", "of": {"defect": "P on S's site", "site": ["S", "4c", 0.1188, 0.25, 0.9445]}, "method": {"name": "HSE06 supercell at one k-point, with the atoms held where r²SCAN left them after a search in PBEsol, and corrected for its size", "program": "VASP 6.6.1, with our DFT code for the band gap and the permittivities, and pydefect 0.10.1 for the correction"}, "notes": ["VASP then ran HSE06 on six of the defect's structures and on the perfect cell, with the atoms held. Those are the states that were stable in r²SCAN or might become so, and the hybrid hasn't tested any other charge. The valence-band top is the perfect cell's highest level, moved by r²SCAN's step from its k-point to the true top, and the gap of 1.5 eV is HSE06's by our DFT code.", "Only the nearest neighbours are listed, so longer bonds may be left out.", "The remaining notes are on the crystal's structure and ground state.", "A real form can lie above another if it is made at high pressure or temperature. DFT can also misrank two forms, as r²SCAN puts rutile above anatase, and hcp Co above bcc."], "caution": "The crystal's structure or ground state is in some doubt; see the notes after the results.", "values": {"host_band_gap_eV": 1.45, "stable_charges": [3, 1, -1], "transition_levels": [{"charges": "+3/+1", "above_valence_band_eV": 0.54, "below_conduction_band_eV": 0.91}, {"charges": "+1/-1", "above_valence_band_eV": 1.24, "below_conduction_band_eV": 0.21}]}, "structure": {"cell": {"a": 10.638, "b": 3.872, "c": 10.512}, "sites": [["Y", "4c", 0.0099, 0.25, 0.1869], ["Y", "4c", 0.1916, 0.25, 0.5046], ["S", "4c", 0.1188, 0.25, 0.9445], ["S", "4c", 0.273, 0.25, 0.1949], ["S", "4c", 0.4535, 0.25, 0.8729]], "relaxed_in": "r²SCAN", "starting_structure": "a calculated one from the Materials Project"}, "ground_state": {"method": "r²SCAN", "program": "our DFT code", "energy_above_hull_meV_per_atom": 17, "magnetic_order": "none"}, "notes_on_the_results": {"notes": ["Charges from +3 to −1 were calculated, in a supercell of 60 atoms whose images lie 10.5 Å apart. There, at one mean-value k-point, away from Γ, VASP relaxed 17 defect structures with PBEsol, and then, with r²SCAN, the best at each charge that the defect held. A relaxation stops, often at its first step in the second functional, once it is predicted to gain under 4 meV more in the first or 8 meV in the second, and that gain is counted. One that runs out of steps may have up to 50 meV left. The size correction (after Kumagai and Oba) uses a static permittivity of 16.5 to 18.2 by axis. Of three sites it is on the one that is lowest at a charge of −1, by 0.07 and 0.24 eV in PBEsol. Its other charges were started only there, and on another site its levels may differ.", "As the Fermi level rises through the gap, the defect's charge goes from +3 to +1, then −1. (+3/+1) lies 0.54 eV above the valence-band top and 0.91 eV below the conduction-band bottom. It takes more than one electron at once (negative U), and there the charge +2 lies 0.40 eV higher. (+1/−1) lies 1.24 eV above the valence-band top and 0.21 eV below the conduction-band bottom. It takes more than one electron at once (negative U), and there the charge 0 lies 0.19 eV higher by a hydrogen-like estimate.", "Counting from the valence-band top, the study from r²SCAN's energies, in the same gap, has (+3/+1) at 0.50 eV; (+1/−1) at 1.19 eV.", "At a charge of −1, it has 5 Y at 2.71 to 2.82 Å and 1 S at 3.11 Å, where S had 5 Y at 2.74 to 2.87 Å and 1 S at 3.10 Å. At a charge of +1, it has 1 S at 2.19 Å and 3 Y at 2.76 to 2.97 Å, where S had 5 Y at 2.74 to 2.87 Å and 1 S at 3.10 Å (of which 2 Y are now 2.95 Å away), and lies 0.3 Å off the site. At a charge of +3, it has 2 S at 2.11 to 2.14 Å and 2 Y at 2.81 to 2.91 Å, where S had 5 Y at 2.74 to 2.87 Å and 1 S at 3.10 Å (of which 3 Y are now 3.09 to 4.20 Å away and 1 S is now 3.63 Å away), and lies 1.2 Å off the site, and one S atom has moved 0.7 Å towards the defect's site.", "The remaining notes are on the crystal's structure and ground state.", "The crystal lies 17 meV per atom above another structure of this formula, one built by analogy with a form of Tm₂S₃, in space group Ia-3.", "Another structure of this formula, a measured one (COD 4030479) in space group P2_1/m, lies 7 meV per atom below the crystal.", "At its size, the gap in r²SCAN is typically 20 to 40% too narrow, by our tests, and can be under half the real one."], "on_the_method": {"known_error": "Only two deep acceptors' levels were checked, which were 0.06 and 0.13 eV deeper than measured."}}, "run_times": {"this_property": ["Our DFT code, r²SCAN single point (20 atoms, 24 k-points): 11 s on 4 vCPUs (Intel Xeon).", "Our DFT code, HSE06 single point (20 atoms, 32 k-points): 57 s on 32 vCPUs (Intel Xeon).", "Our DFT code, r²SCAN single point with band energies (20 atoms, 48 k-points, bands at 4 k-points): 18 s on 4 vCPUs (Intel Xeon).", "Our DFT code, r²SCAN DFPT Γ-point phonons, permittivity and Born charges with their ground state (20 atoms, 72 k-points, further k-points of its own for the field's response): 2.7 min on 16 vCPUs (AMD EPYC).", "pydefect, finite-size charge corrections, 25 runs: 2 to 5 s each on 4 vCPUs, summing to 73 s.", "Its runs, timed or not, include those on the perfect crystal, and the semilocal search for the defect's structures."]}}